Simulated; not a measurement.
{"formula": "AgGaS2", "space_group": "I-42d", "property": "sound speeds, the Debye temperature, and rough estimates of the thermal conductivity", "method": {"name": "Christoffel's equation for sound, starting from the crystal as relaxed in OFR2", "program": "VASP 6.6.1", "run_in": "OFR2", "by_quantity": ["Debye temperature, longitudinal speed of sound, transverse speed of sound: OFR2, from the elastic constants"], "in_general": "The elastic constants, from strained cells in the ground state's own method, give the speeds and the Debye temperature. Cahill's model gives the conductivity of a glass, and Slack's formula a rough one for the crystal, with no scattering calculated and the anharmonicity guessed from Poisson's ratio. In our test on 51 measured crystals, with r²SCAN's elastic constants, Slack's was typically off by a factor of 2.6, either way. The ground state's own program gives the stresses. Our own scripts fit the elastic constants to them, and apply the published formulas."}, "structure": {"cell": {"a": 5.702, "c": 10.417}, "sites": [["Ag", "4a", 0, 0, 0], ["Ga", "4b", 0, 0, 0.5], ["S", "8d", 0.2853, 0.25, 0.125]], "relaxed_in": "OFR2", "starting_structure": "a measured one from the Crystallography Open Database"}, "values": {"longitudinal_sound_speed_of_a_polycrystal_in_km/s": 4.55, "shear_sound_speed_of_a_polycrystal_in_km/s": 1.99, "Debye_mean_of_the_sound_speeds_in_km/s": 2.22, "highest_sound_speed_in_any_direction_in_km/s": 4.91, "lowest_sound_speed_in_any_direction_in_km/s": 1.63, "acoustic_impedance_of_a_polycrystal_in_MRayl": 21.5, "Debye_temperature_from_the_elastic_constants_in_K": 239, "least_lattice_thermal_conductivity_at_300_K_by_Cahill's_model_in_W/(m_K)": 0.58, "lattice_thermal_conductivity_at_300_K_by_Slack's_formula_in_W/(m_K)": 1.0}, "notes_on_the_results": {"notes": ["Sound, from the elastic constants by VASP's OFR2: in a polycrystal 4.55 km/s lengthwise and 1.99 in shear, from a bulk modulus of 72.9 GPa, a shear modulus of 18.8 GPa and a density of 4.74 g/cm³. Its acoustic impedance is 21.5 MRayl.", "The three waves' speeds in km/s are 4.49, 2.63 and 2.07 along a; 4.16, 2.07 and 2.07 along c. Over all directions they range from 1.63 to 4.91.", "Debye temperature: 239 K, from a mean speed of 2.22 km/s, which is over the single crystal's directions and weights the slowest waves most.", "Cahill's model gives 0.58 W/(m K) at 300 K for the conductivity that its lattice would have as a glass, which is roughly the least that it could have.", "Slack's formula gives 0.96 W/(m K) at 300 K, for 8 atoms in the primitive cell and a Grüneisen parameter of 2.42, which is only guessed from Poisson's ratio, 0.38. No scattering of phonons was calculated."]}, "run_times": {"this_calculation": ["The learned potential PET-OMat, finite-difference Hessian to precondition DFT's relaxation, 5 runs (8 atoms): 8 to 11 s each on 4 vCPUs (Intel Xeon), summing to 47 s.", "VASP, OFR2 relaxation in a fixed cell for the elastic constants, 5 runs (8 atoms, 5×5×5 k-mesh): from 2.3 min (2 steps) to 5.2 min (4 steps) on 16 vCPUs, summing to 17 min.", "Together these used 4.6 vCPU-hours."]}}